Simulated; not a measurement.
{"formula": "GdScO3", "space_group": "P6_3/mmc", "property": "altermagnetism and spin splitting", "method": {"name": "r²SCAN", "program": "dft", "known_error": "Its classing of a given order agreed with a second analysis for all 137 antiferromagnets in our tests, so it is as sure as the calculated order and structure."}, "notes": ["These values belong to the calculated collinear order, which may well not be the real one, and another order would have others.", "The remaining notes are on the crystal's structure and ground state.", "The gap in r²SCAN is typically 20 to 30% too narrow, by our tests.", "r²SCAN can choose the wrong magnetic order, or give one to a crystal that really has none."], "values": {"is_altermagnet": false, "largest_spin_moment_within_a_sphere_μB": 6.86, "best_other_order_less_best_altermagnet_meV_per_magnetic_atom": -4.1}, "structure": {"cell": {"a": 3.611, "c": 12.298}, "sites": [["Gd", "2a", 0, 0, 0], ["Sc", "2c", "1/3", "2/3", 0.25], ["O", "2b", 0, 0, 0.25], ["O", "4f", "1/3", "2/3", 0.0836]], "relaxed_in": "r²SCAN", "starting_structure": "a calculated one from the Alexandria database"}, "ground_state": {"method": "r²SCAN", "program": "dft", "energy_above_hull_meV_per_atom": 42, "magnetic_order": "antiferromagnetic"}, "notes_on_the_results": {"notes": ["In the calculated order, spins are opposed in 2/3 of the Gd–Gd pairs at 3.61 Å. The real crystal's pattern can be another.", "It isn't an altermagnet, since a translation takes one spin's atoms to the other's, which makes the two spins' bands the same at every k-point. Of the orders that were searched, the best altermagnet lies 4.1 meV per Gd higher. That compares the best order of each sort on the structure and k-points of the search's rougher runs, and so leaves out what each gains by relaxing.", "The remaining notes are on the crystal's structure and ground state.", "The crystal lies 42 meV per atom above another structure of this formula, a measured one (COD 1539552) in space group Pnma."]}}